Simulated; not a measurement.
{"material": "amorphous BeSiO₃ on 4H-SiC", "family": "amorphous insulators on GaN and silicon carbide", "design": {"channel": "4H-SiC", "host": "Be", "guest": "Si", "share": 0.5, "nitrogen": 0}, "what": "one periodic stack of amorphous BeSiO₃ and 4H-SiC(0001), with two interfaces", "formula": "Be24C120H24O84Si144", "method": "Quenched from the melt with the learned potential PET-MAD, and partly relaxed in r²SCAN with the channel's inner planes held. The barriers use this stack's line-up, HSE06 edges for the channel, and dielectric-dependent PBE0 edges for the vibrating glass. The channel is two mirrored halves, whose backs are capped with hydrogen and face each other across a gap.", "check_against_measurements": {"summary": "Barriers for holes were compared with 18 photoemission values from three groups, mostly of simple oxides on GaN. A change of insulator within one group's values was 0.63 eV off, against 1.03 eV for predicting no change, but among the metal oxides alone it was hardly better than predicting no change. Barriers for electrons failed the same check (1.6 eV off, no better than no change), and oxynitrides, the interface's own dipole and the other properties are unchecked.", "properties": {"barrier for holes": {"bar": "missed, with an error in a change of 0.63 eV, where 0.5 was allowed and predicting no change gives 1.03", "least_change_taken_as_resolved": "0.65 eV"}}, "failed": {"barrier for electrons": "an error in a change of 1.63 eV, against a bar of 0.50 and 1.60 for predicting no change"}}, "known_limit": "Against 12 measured cases on GaN and SiC, ten of this method's conduction edges were within about 0.8 eV, as often high as low. MgO's was about 3 eV too low, and that of an oxide of Al and Ti 1.5 eV too high. So a change in the barrier for electrons between insulators was no better than predicting none.", "caveats": ["By our own rule, a cell is partly crystallised if its cations' strongest Bragg peak is over half a perfect crystal's. Glassy ones have 0.15 to 0.4 of it, and some lie between.", "The hybrid's gaps of these glasses can miss those of real films by about 2 eV either way. Silica's is 9.9 eV against a measured 8.9 (Afanas'ev and Stesmans, 2000), and MgO's barriers on GaN are 2.3 eV for holes and 0.1 for electrons, against a measured 1.2 and 2.8 (Supardan and colleagues, 2019)."], "against_photoemission": "This very pair wasn't compared. In the check's SiO₂ on 4H-SiC, the insulator's conduction edge over the channel's valence edge is 0.13 eV above one group's measured value, and the barrier for holes is 0.88 eV above one group's measured value. This design may miss by another amount.", "quench_ps": 13.8, "partly_crystallised": false, "strongest_bragg_peak_of_the_cations": 0.227, "barriers_ev": {"electrons": 2.431, "holes": 3.414}, "r2scan_gap_at_one_k_point_ev": 0.159, "largest_force_left_ev_angstrom": 0.091, "structure_from_learned_potential": {"lattice_angstrom": [[9.228, 5.328, 0.0], [-9.228, 5.328, 0.0], [0.0, 0.0, 45.542]], "sites_fractional": [["Si", 0.0039, 0.5063, 0.6034], ["Si", 0.1693, 0.8384, 0.5942], ["Si", 0.0022, 0.0165, 0.603], ["Si", 0.1715, 0.3409, 0.6012], ["Si", 0.3391, 0.6685, 0.6014], ["Si", 0.3337, 0.1713, 0.6006], ["Si", 0.4981, 0.5012, 0.6002], ["Si", 0.6695, 0.8331, 0.6038], ["Si", 0.5057, 0.006, 0.6005], ["Si", 0.6667, 0.3363, 0.5997], ["Si", 0.8321, 0.6725, 0.6037], ["Si", 0.8292, 0.1714, 0.6021], ["C", 0.1705, 0.6708, 0.5883], ["C", 0.3364, 0.0035, 0.5872], ["C", 0.1679, 0.1728, 0.5873], ["C", 0.3343, 0.504, 0.5858], ["C", 0.5039, 0.8365, 0.589], ["C", 0.5003, 0.3363, 0.5869], ["C", 0.6677, 0.6686, 0.588], ["C", 0.8318, 0.0037, 0.5888], ["C", 0.6677, 0.1708, 0.5856], ["C", 0.8375, 0.5077, 0.5894], ["C", 0.0018, 0.8419, 0.5901], ["C", 0.0004, 0.3375, 0.5893], ["Si", 0.1673, 0.6664, 0.5459], ["Si", 0.3344, 0.0009, 0.5454], ["Si", 0.1665, 0.1681, 0.5463], ["Si", 0.3336, 0.5004, 0.5456], ["Si", 0.5016, 0.8336, 0.5469], ["Si", 0.4999, 0.3341, 0.546], ["Si", 0.6666, 0.6668, 0.5467], ["Si", 0.8326, 0.0007, 0.547], ["Si", 0.6672, 0.1671, 0.5455], ["Si", 0.834, 0.5014, 0.5471], ["Si", 0.9994, 0.835, 0.5464], ["Si", 0.9995, 0.3338, 0.5471], ["C", 0.1667, 0.5, 0.5327], ["C", 0.3333, 0.8333, 0.5327], ["C", 0.1667, 1.0, 0.5327], ["C", 0.3333, 0.3333, 0.5327], ["C", 0.5, 0.6667, 0.5327], ["C", 0.5, 0.1667, 0.5327], ["C", 0.6667, 0.5, 0.5327], ["C", 0.8333, 0.8333, 0.5327], ["C", 0.6667, 1.0, 0.5327], ["C", 0.8333, 0.3333, 0.5327], ["C", 0.0, 0.6667, 0.5327], ["C", 0.0, 0.1667, 0.5327], ["Si", 0.1667, 0.5, 0.4912], ["Si", 0.3333, 0.8333, 0.4912], ["Si", 0.1667, 1.0, 0.4912], ["Si", 0.3333, 0.3333, 0.4912], ["Si", 0.5, 0.6667, 0.4912], ["Si", 0.5, 0.1667, 0.4912], ["Si", 0.6667, 0.5, 0.4912], ["Si", 0.8333, 0.8333, 0.4912], ["Si", 0.6667, 1.0, 0.4912], ["Si", 0.8333, 0.3333, 0.4912], ["Si", 0.0, 0.6667, 0.4912], ["Si", 0.0, 0.1667, 0.4912], ["C", 0.1667, 0.6667, 0.4773], ["C", 0.3333, 0.0, 0.4773], ["C", 0.1667, 0.1667, 0.4773], ["C", 0.3333, 0.5, 0.4773], ["C", 0.5, 0.8333, 0.4773], ["C", 0.5, 0.3333, 0.4773], ["C", 0.6667, 0.6667, 0.4773], ["C", 0.8333, 0.0, 0.4773], ["C", 0.6667, 0.1667, 0.4773], ["C", 0.8333, 0.5, 0.4773], ["C", 0.0, 0.8333, 0.4773], ["C", 0.0, 0.3333, 0.4773], ["Si", 0.1667, 0.6667, 0.4359], ["Si", 0.3333, 0.0, 0.4359], ["Si", 0.1667, 0.1667, 0.4359], ["Si", 0.3333, 0.5, 0.4359], ["Si", 0.5, 0.8333, 0.4359], ["Si", 0.5, 0.3333, 0.4359], ["Si", 0.6667, 0.6667, 0.4359], ["Si", 0.8333, 0.0, 0.4359], ["Si", 0.6667, 0.1667, 0.4359], ["Si", 0.8333, 0.5, 0.4359], ["Si", 0.0, 0.8333, 0.4359], ["Si", 0.0, 0.3333, 0.4359], ["C", 1.0, 0.5, 0.4222], ["C", 0.1667, 0.8333, 0.4222], ["C", 0.0, 0.0, 0.4222], ["C", 0.1667, 0.3333, 0.4222], ["C", 0.3333, 0.6667, 0.4222], ["C", 0.3333, 0.1667, 0.4222], ["C", 0.5, 0.5, 0.4222], ["C", 0.6667, 0.8333, 0.4222], ["C", 0.5, 1.0, 0.4222], ["C", 0.6667, 0.3333, 0.4222], ["C", 0.8333, 0.6667, 0.4222], ["C", 0.8333, 0.1667, 0.4222], ["Si", 1.0, 0.5, 0.3806], ["Si", 0.1667, 0.8333, 0.3806], ["Si", 0.0, 0.0, 0.3806], ["Si", 0.1667, 0.3333, 0.3806], ["Si", 0.3333, 0.6667, 0.3806], ["Si", 0.3333, 0.1667, 0.3806], ["Si", 0.5, 0.5, 0.3806], ["Si", 0.6667, 0.8333, 0.3806], ["Si", 0.5, 1.0, 0.3806], ["Si", 0.6667, 0.3333, 0.3806], ["Si", 0.8333, 0.6667, 0.3806], ["Si", 0.8333, 0.1667, 0.3806], ["C", 0.1667, 0.6667, 0.3667], ["C", 0.3333, 0.0, 0.3667], ["C", 0.1667, 0.1667, 0.3667], ["C", 0.3333, 0.5, 0.3667], ["C", 0.5, 0.8333, 0.3667], ["C", 0.5, 0.3333, 0.3667], ["C", 0.6667, 0.6667, 0.3667], ["C", 0.8333, 0.0, 0.3667], ["C", 0.6667, 0.1667, 0.3667], ["C", 0.8333, 0.5, 0.3667], ["C", 0.0, 0.8333, 0.3667], ["C", 0.0, 0.3333, 0.3667], ["H", 0.1667, 0.6667, 0.3432], ["H", 0.3333, 0.0, 0.3432], ["H", 0.1667, 0.1667, 0.3432], ["H", 0.3333, 0.5, 0.3432], ["H", 0.5, 0.8333, 0.3432], ["H", 0.5, 0.3333, 0.3432], ["H", 0.6667, 0.6667, 0.3432], ["H", 0.8333, 0.0, 0.3432], ["H", 0.6667, 0.1667, 0.3432], ["H", 0.8333, 0.5, 0.3432], ["H", 0.0, 0.8333, 0.3432], ["H", 0.0, 0.3333, 0.3432], ["Si", 0.9987, 0.5074, 0.9991], ["Si", 0.1614, 0.833, 0.0008], ["Si", 0.0007, 0.0062, 0.9993], ["Si", 0.1688, 0.3374, 0.0003], ["Si", 0.3374, 0.6784, 0.9992], ["Si", 0.3305, 0.1666, 0.0019], ["Si", 0.501, 0.5057, 0.9998], ["Si", 0.6673, 0.8345, 0.9992], ["Si", 0.4959, 0.0019, 0.9983], ["Si", 0.6601, 0.3355, 0.9993], ["Si", 0.8279, 0.6682, 0.0009], ["Si", 0.8315, 0.1757, 0.9962], ["C", 0.1666, 0.6696, 0.0141], ["C", 0.3306, 0.9999, 0.0139], ["C", 0.1655, 0.1694, 0.015], ["C", 0.3338, 0.5071, 0.0126], ["C", 0.5039, 0.8409, 0.0134], ["C", 0.4951, 0.336, 0.0142], ["C", 0.6646, 0.6697, 0.0153], ["C", 0.8331, 0.0065, 0.0114], ["C", 0.6635, 0.1685, 0.0123], ["C", 0.8305, 0.5017, 0.0136], ["C", 0.9967, 0.8369, 0.0135], ["C", 0.9997, 0.3385, 0.0119], ["Si", 0.1667, 0.6667, 0.0553], ["Si", 0.3332, 0.9997, 0.0554], ["Si", 0.1663, 0.1669, 0.0558], ["Si", 0.3336, 0.5015, 0.0548], ["Si", 0.5011, 0.8351, 0.0549], ["Si", 0.4993, 0.3341, 0.0554], ["Si", 0.6661, 0.667, 0.0558], ["Si", 0.8331, 0.0015, 0.0542], ["Si", 0.6663, 0.1664, 0.0543], ["Si", 0.8328, 0.5, 0.055], ["Si", 0.9993, 0.8342, 0.0552], ["Si", 0.9995, 0.334, 0.0544], ["C", 0.1667, 0.5, 0.069], ["C", 0.3333, 0.8333, 0.069], ["C", 0.1667, 1.0, 0.069], ["C", 0.3333, 0.3333, 0.069], ["C", 0.5, 0.6667, 0.069], ["C", 0.5, 0.1667, 0.069], ["C", 0.6667, 0.5, 0.069], ["C", 0.8333, 0.8333, 0.069], ["C", 0.6667, 1.0, 0.069], ["C", 0.8333, 0.3333, 0.069], ["C", 0.0, 0.6667, 0.069], ["C", 0.0, 0.1667, 0.069], ["Si", 0.1667, 0.5, 0.1106], ["Si", 0.3333, 0.8333, 0.1106], ["Si", 0.1667, 1.0, 0.1106], ["Si", 0.3333, 0.3333, 0.1106], ["Si", 0.5, 0.6667, 0.1106], ["Si", 0.5, 0.1667, 0.1106], ["Si", 0.6667, 0.5, 0.1106], ["Si", 0.8333, 0.8333, 0.1106], ["Si", 0.6667, 1.0, 0.1106], ["Si", 0.8333, 0.3333, 0.1106], ["Si", 0.0, 0.6667, 0.1106], ["Si", 0.0, 0.1667, 0.1106], ["C", 0.1667, 0.6667, 0.1244], ["C", 0.3333, 0.0, 0.1244], ["C", 0.1667, 0.1667, 0.1244], ["C", 0.3333, 0.5, 0.1244], ["C", 0.5, 0.8333, 0.1244], ["C", 0.5, 0.3333, 0.1244], ["C", 0.6667, 0.6667, 0.1244], ["C", 0.8333, 0.0, 0.1244], ["C", 0.6667, 0.1667, 0.1244], ["C", 0.8333, 0.5, 0.1244], ["C", 0.0, 0.8333, 0.1244], ["C", 0.0, 0.3333, 0.1244], ["Si", 0.1667, 0.6667, 0.1659], ["Si", 0.3333, 0.0, 0.1659], ["Si", 0.1667, 0.1667, 0.1659], ["Si", 0.3333, 0.5, 0.1659], ["Si", 0.5, 0.8333, 0.1659], ["Si", 0.5, 0.3333, 0.1659], ["Si", 0.6667, 0.6667, 0.1659], ["Si", 0.8333, 0.0, 0.1659], ["Si", 0.6667, 0.1667, 0.1659], ["Si", 0.8333, 0.5, 0.1659], ["Si", 0.0, 0.8333, 0.1659], ["Si", 0.0, 0.3333, 0.1659], ["C", 1.0, 0.5, 0.1796], ["C", 0.1667, 0.8333, 0.1796], ["C", 0.0, 0.0, 0.1796], ["C", 0.1667, 0.3333, 0.1796], ["C", 0.3333, 0.6667, 0.1796], ["C", 0.3333, 0.1667, 0.1796], ["C", 0.5, 0.5, 0.1796], ["C", 0.6667, 0.8333, 0.1796], ["C", 0.5, 1.0, 0.1796], ["C", 0.6667, 0.3333, 0.1796], ["C", 0.8333, 0.6667, 0.1796], ["C", 0.8333, 0.1667, 0.1796], ["Si", 1.0, 0.5, 0.2211], ["Si", 0.1667, 0.8333, 0.2211], ["Si", 0.0, 0.0, 0.2211], ["Si", 0.1667, 0.3333, 0.2211], ["Si", 0.3333, 0.6667, 0.2211], ["Si", 0.3333, 0.1667, 0.2211], ["Si", 0.5, 0.5, 0.2211], ["Si", 0.6667, 0.8333, 0.2211], ["Si", 0.5, 1.0, 0.2211], ["Si", 0.6667, 0.3333, 0.2211], ["Si", 0.8333, 0.6667, 0.2211], ["Si", 0.8333, 0.1667, 0.2211], ["C", 0.1667, 0.6667, 0.235], ["C", 0.3333, 0.0, 0.235], ["C", 0.1667, 0.1667, 0.235], ["C", 0.3333, 0.5, 0.235], ["C", 0.5, 0.8333, 0.235], ["C", 0.5, 0.3333, 0.235], ["C", 0.6667, 0.6667, 0.235], ["C", 0.8333, 0.0, 0.235], ["C", 0.6667, 0.1667, 0.235], ["C", 0.8333, 0.5, 0.235], ["C", 0.0, 0.8333, 0.235], ["C", 0.0, 0.3333, 0.235], ["H", 0.1667, 0.6667, 0.2585], ["H", 0.3333, 0.0, 0.2585], ["H", 0.1667, 0.1667, 0.2585], ["H", 0.3333, 0.5, 0.2585], ["H", 0.5, 0.8333, 0.2585], ["H", 0.5, 0.3333, 0.2585], ["H", 0.6667, 0.6667, 0.2585], ["H", 0.8333, 0.0, 0.2585], ["H", 0.6667, 0.1667, 0.2585], ["H", 0.8333, 0.5, 0.2585], ["H", 0.0, 0.8333, 0.2585], ["H", 0.0, 0.3333, 0.2585], ["O", 0.5222, 0.5266, 0.964], ["O", 0.1572, 0.7339, 0.68], ["O", 0.3294, 0.8895, 0.8228], ["O", 0.3399, 0.0284, 0.6828], ["Si", 0.7023, 0.5786, 0.7507], ["O", 0.6274, 0.1889, 0.6839], ["Be", 0.9875, 0.3327, 0.777], ["O", 0.044, 0.296, 0.7445], ["O", 0.7037, 0.8963, 0.8724], ["O", 0.6709, 0.8122, 0.9634], ["Be", 0.7076, 0.6648, 0.884], ["O", 0.1261, 0.9595, 0.829], ["Si", 0.9935, 0.0608, 0.6739], ["O", 0.8335, 0.6956, 0.6389], ["Si", 0.9855, 0.6742, 0.8845], ["O", 0.998, 0.5306, 0.9633], ["O", 0.3421, 0.6467, 0.6368], ["O", 0.6735, 0.6541, 0.9156], ["Si", 0.0731, 0.6754, 0.9429], ["Be", 0.2885, 0.2224, 0.7066], ["O", 0.086, 0.3172, 0.8065], ["O", 0.4943, 0.8282, 0.9155], ["O", 0.194, 0.3631, 0.6367], ["O", 0.2588, 0.5733, 0.737], ["O", 0.3082, 0.1474, 0.965], ["O", 0.5918, 0.6393, 0.8582], ["Si", 0.1688, 0.0474, 0.7983], ["O", 0.9919, 0.3248, 0.9122], ["Be", 0.6277, 0.3184, 0.9326], ["O", 0.8611, 0.7038, 0.868], ["Be", 0.1541, 0.0717, 0.8555], ["O", 0.9705, 0.5257, 0.8768], ["Be", 0.7953, 0.4222, 0.7086], ["O", 0.1465, 0.8171, 0.965], ["O", 0.9895, 0.6962, 0.8171], ["Si", 0.2644, 0.3697, 0.8045], ["O", 0.7781, 0.9766, 0.7596], ["O", 0.9998, 0.0508, 0.6377], ["O", 0.1152, 0.4112, 0.8606], ["O", 0.7331, 0.0842, 0.9103], ["O", 0.8751, 0.8929, 0.6813], ["Be", 0.4021, 0.0838, 0.9416], ["O", 0.873, 0.5158, 0.6822], ["O", 0.6418, 0.6242, 0.6842], ["O", 0.2056, 0.6859, 0.9236], ["O", 0.0661, 0.1414, 0.8512], ["O", 0.0266, 0.5155, 0.778], ["Si", 0.0317, 0.566, 0.6733], ["O", 0.7925, 0.8125, 0.8218], ["Be", 0.1602, 0.8307, 0.8366], ["Be", 0.4093, 0.5672, 0.7502], ["Be", 0.573, 0.4824, 0.7053], ["O", 0.5225, 0.0278, 0.6357], ["O", 0.2976, 0.4212, 0.7706], ["Be", 0.1719, 0.0176, 0.747], ["O", 0.2918, 0.7748, 0.7695], ["O", 0.3296, 0.9488, 0.9198], ["Si", 0.766, 0.2352, 0.8172], ["O", 0.2229, 0.1831, 0.737], ["Be", 0.876, 0.914, 0.7692], ["O", 0.5122, 0.7476, 0.7492], ["Be", 0.4863, 0.1818, 0.6917], ["Be", 0.2411, 0.5327, 0.7054], ["Si", 0.6135, 0.948, 0.8937], ["Be", 0.4433, 0.4918, 0.856], ["Si", 0.3657, 0.8202, 0.9364], ["O", 0.0266, 0.0322, 0.9631], ["O", 0.8168, 0.2198, 0.7835], ["Be", 0.712, 0.072, 0.7668], ["O", 0.508, 0.974, 0.8699], ["Si", 0.6687, 0.6665, 0.9499], ["O", 0.6331, 0.3286, 0.9653], ["Be", 0.2621, 0.942, 0.8898], ["Si", 0.6616, 0.7999, 0.8424], ["Si", 0.3518, 0.2359, 0.8978], ["Si", 0.25, 0.8765, 0.7018], ["Be", 0.0349, 0.4317, 0.8868], ["O", 0.6621, 0.3187, 0.6348], ["O", 0.0788, 0.4581, 0.6931], ["O", 0.7781, 0.7568, 0.7524], ["O", 0.6782, 0.8179, 0.6394], ["Si", 0.8338, 0.2436, 0.9257], ["O", 0.3571, 0.7132, 0.9645], ["O", 0.2629, 0.2163, 0.8056], ["O", 0.1439, 0.8092, 0.8708], ["O", 0.5465, 0.0046, 0.7613], ["Si", 0.4372, 0.849, 0.7478], ["O", 0.3814, 0.8574, 0.7152], ["Be", 0.2713, 0.0995, 0.664], ["O", 0.165, 0.1272, 0.682], ["O", 0.2677, 0.0084, 0.7772], ["Si", 0.9086, 0.5447, 0.798], ["O", 0.4683, 0.2266, 0.9195], ["O", 0.0334, 0.531, 0.6384], ["O", 0.7846, 0.5474, 0.7774], ["O", 0.9764, 0.7034, 0.9191], ["O", 0.8329, 0.1962, 0.9609], ["O", 0.8101, 0.6681, 0.9653], ["O", 0.7124, 0.4879, 0.7232], ["O", 0.3266, 0.1572, 0.6349], ["Si", 0.3405, 0.5021, 0.6512], ["Si", 0.9678, 0.2994, 0.7129], ["Be", 0.3149, 0.9052, 0.7888], ["O", 0.3374, 0.5033, 0.6858], ["Si", 0.1742, 0.1745, 0.9514], ["O", 0.3727, 0.4849, 0.8264], ["O", 0.4667, 0.9935, 0.9618], ["O", 0.8343, 0.3142, 0.722], ["O", 0.8148, 0.405, 0.8189], ["O", 0.2066, 0.196, 0.9171], ["Be", 0.1879, 0.2917, 0.7504], ["Be", 0.1811, 0.6118, 0.7617], ["Be", 0.8852, 0.7502, 0.8344], ["O", 0.9527, 0.1712, 0.6908], ["O", 0.4763, 0.4952, 0.6357], ["O", 0.595, 0.1169, 0.82], ["O", 0.5328, 0.5275, 0.7419], ["O", 0.7536, 0.3309, 0.9172], ["O", 0.4504, 0.3038, 0.6974], ["O", 0.1831, 0.3195, 0.9648], ["Be", 0.6756, 0.8211, 0.7502], ["O", 0.558, 0.8477, 0.8241], ["O", 0.4125, 0.3742, 0.8779], ["Si", 0.4982, 0.9559, 0.835], ["O", 0.8029, 0.1769, 0.6378], ["Si", 0.6565, 0.177, 0.6505], ["O", 0.278, 0.0871, 0.8764], ["Si", 0.0298, 0.2649, 0.8439], ["Si", 0.7502, 0.7484, 0.6632], ["O", 0.8545, 0.1952, 0.8402], ["O", 0.0385, 0.9972, 0.7744], ["O", 0.1512, 0.8997, 0.7247]]}, "structure_after_r2scan": {"lattice_angstrom": [[9.228, 5.328, 0.0], [-9.228, 5.328, 0.0], [0.0, 0.0, 45.542]], "sites_fractional": [["Si", 0.0017, 0.4985, 0.6033], ["Si", 0.1671, 0.833, 0.5948], ["Si", 0.9989, 0.0074, 0.6032], ["Si", 0.1691, 0.3342, 0.6014], ["Si", 0.3366, 0.6628, 0.6018], ["Si", 0.3306, 0.1632, 0.6019], ["Si", 0.496, 0.4954, 0.6001], ["Si", 0.6669, 0.8248, 0.6046], ["Si", 0.5041, 0.0003, 0.601], ["Si", 0.6641, 0.331, 0.6001], ["Si", 0.8289, 0.6632, 0.6033], ["Si", 0.8284, 0.1664, 0.6024], ["C", 0.1681, 0.6654, 0.5887], ["C", 0.3351, 0.9982, 0.5875], ["C", 0.1658, 0.1662, 0.5879], ["C", 0.3322, 0.4988, 0.5859], ["C", 0.5022, 0.8313, 0.5895], ["C", 0.4973, 0.3299, 0.5875], ["C", 0.6656, 0.6627, 0.5878], ["C", 0.8292, 0.9978, 0.5895], ["C", 0.6662, 0.1661, 0.5861], ["C", 0.8355, 0.5006, 0.5892], ["C", 0.9985, 0.835, 0.5901], ["C", 0.9991, 0.3315, 0.5891], ["Si", 0.1672, 0.6659, 0.546], ["Si", 0.3343, 0.0001, 0.5456], ["Si", 0.1663, 0.1671, 0.5466], ["Si", 0.3333, 0.4998, 0.5458], ["Si", 0.5014, 0.8328, 0.5472], ["Si", 0.4991, 0.3328, 0.5463], ["Si", 0.6662, 0.6658, 0.5467], ["Si", 0.832, 0.9998, 0.5473], ["Si", 0.667, 0.1663, 0.5458], ["Si", 0.8335, 0.4999, 0.5471], ["Si", 0.9992, 0.8339, 0.5464], ["Si", 0.9992, 0.3325, 0.5471], ["C", 0.1667, 0.5, 0.5327], ["C", 0.3333, 0.8333, 0.5327], ["C", 0.1667, 1.0, 0.5327], ["C", 0.3333, 0.3333, 0.5327], ["C", 0.5, 0.6667, 0.5327], ["C", 0.5, 0.1667, 0.5327], ["C", 0.6667, 0.5, 0.5327], ["C", 0.8333, 0.8333, 0.5327], ["C", 0.6667, 1.0, 0.5327], ["C", 0.8333, 0.3333, 0.5327], ["C", 0.0, 0.6667, 0.5327], ["C", 0.0, 0.1667, 0.5327], ["Si", 0.1667, 0.5, 0.4912], ["Si", 0.3333, 0.8333, 0.4912], ["Si", 0.1667, 1.0, 0.4912], ["Si", 0.3333, 0.3333, 0.4912], ["Si", 0.5, 0.6667, 0.4912], ["Si", 0.5, 0.1667, 0.4912], ["Si", 0.6667, 0.5, 0.4912], ["Si", 0.8333, 0.8333, 0.4912], ["Si", 0.6667, 1.0, 0.4912], ["Si", 0.8333, 0.3333, 0.4912], ["Si", 0.0, 0.6667, 0.4912], ["Si", 0.0, 0.1667, 0.4912], ["C", 0.1667, 0.6667, 0.4773], ["C", 0.3333, 0.0, 0.4773], ["C", 0.1667, 0.1667, 0.4773], ["C", 0.3333, 0.5, 0.4773], ["C", 0.5, 0.8333, 0.4773], ["C", 0.5, 0.3333, 0.4773], ["C", 0.6667, 0.6667, 0.4773], ["C", 0.8333, 0.0, 0.4773], ["C", 0.6667, 0.1667, 0.4773], ["C", 0.8333, 0.5, 0.4773], ["C", 0.0, 0.8333, 0.4773], ["C", 0.0, 0.3333, 0.4773], ["Si", 0.1667, 0.6667, 0.4359], ["Si", 0.3333, 0.0, 0.4359], ["Si", 0.1667, 0.1667, 0.4359], ["Si", 0.3333, 0.5, 0.4359], ["Si", 0.5, 0.8333, 0.4359], ["Si", 0.5, 0.3333, 0.4359], ["Si", 0.6667, 0.6667, 0.4359], ["Si", 0.8333, 0.0, 0.4359], ["Si", 0.6667, 0.1667, 0.4359], ["Si", 0.8333, 0.5, 0.4359], ["Si", 0.0, 0.8333, 0.4359], ["Si", 0.0, 0.3333, 0.4359], ["C", 1.0, 0.5, 0.4222], ["C", 0.1667, 0.8333, 0.4222], ["C", 0.0, 0.0, 0.4222], ["C", 0.1667, 0.3333, 0.4222], ["C", 0.3333, 0.6667, 0.4222], ["C", 0.3333, 0.1667, 0.4222], ["C", 0.5, 0.5, 0.4222], ["C", 0.6667, 0.8333, 0.4222], ["C", 0.5, 1.0, 0.4222], ["C", 0.6667, 0.3333, 0.4222], ["C", 0.8333, 0.6667, 0.4222], ["C", 0.8333, 0.1667, 0.4222], ["Si", 1.0, 0.5, 0.3806], ["Si", 0.1667, 0.8333, 0.3806], ["Si", 0.0, 0.0, 0.3806], ["Si", 0.1667, 0.3333, 0.3806], ["Si", 0.3333, 0.6667, 0.3806], ["Si", 0.3333, 0.1667, 0.3806], ["Si", 0.5, 0.5, 0.3806], ["Si", 0.6667, 0.8333, 0.3806], ["Si", 0.5, 1.0, 0.3806], ["Si", 0.6667, 0.3333, 0.3806], ["Si", 0.8333, 0.6667, 0.3806], ["Si", 0.8333, 0.1667, 0.3806], ["C", 0.1667, 0.6667, 0.3667], ["C", 0.3333, 0.0, 0.3667], ["C", 0.1667, 0.1667, 0.3667], ["C", 0.3333, 0.5, 0.3667], ["C", 0.5, 0.8333, 0.3667], ["C", 0.5, 0.3333, 0.3667], ["C", 0.6667, 0.6667, 0.3667], ["C", 0.8333, 0.0, 0.3667], ["C", 0.6667, 0.1667, 0.3667], ["C", 0.8333, 0.5, 0.3667], ["C", 0.0, 0.8333, 0.3667], ["C", 0.0, 0.3333, 0.3667], ["H", 0.1667, 0.6667, 0.3432], ["H", 0.3333, 0.0, 0.3432], ["H", 0.1667, 0.1667, 0.3432], ["H", 0.3333, 0.5, 0.3432], ["H", 0.5, 0.8333, 0.3432], ["H", 0.5, 0.3333, 0.3432], ["H", 0.6667, 0.6667, 0.3432], ["H", 0.8333, 0.0, 0.3432], ["H", 0.6667, 0.1667, 0.3432], ["H", 0.8333, 0.5, 0.3432], ["H", 0.0, 0.8333, 0.3432], ["H", 0.0, 0.3333, 0.3432], ["Si", 0.9972, 0.5006, 0.0006], ["Si", 0.1636, 0.8289, 1.0], ["Si", 0.0025, 0.0044, 0.9996], ["Si", 0.1681, 0.3346, 0.0005], ["Si", 0.3393, 0.6744, 0.9999], ["Si", 0.3307, 0.1664, 0.0021], ["Si", 0.5026, 0.5021, 0.0001], ["Si", 0.6688, 0.8307, 0.9992], ["Si", 0.5015, 0.0052, 0.9992], ["Si", 0.6639, 0.3349, 0.9993], ["Si", 0.831, 0.6661, 0.0014], ["Si", 0.8312, 0.1674, 0.9981], ["C", 0.168, 0.6659, 0.0138], ["C", 0.3309, 0.9977, 0.0134], ["C", 0.1654, 0.1682, 0.0155], ["C", 0.3349, 0.5039, 0.0126], ["C", 0.5051, 0.8386, 0.0132], ["C", 0.4978, 0.3338, 0.0141], ["C", 0.6663, 0.6668, 0.0153], ["C", 0.8335, 0.001, 0.0122], ["C", 0.6676, 0.1693, 0.0133], ["C", 0.8321, 0.5003, 0.0143], ["C", 0.0001, 0.8351, 0.0131], ["C", 0.9993, 0.3338, 0.0126], ["Si", 0.1671, 0.6665, 0.0552], ["Si", 0.3327, 0.9991, 0.055], ["Si", 0.1661, 0.1667, 0.0559], ["Si", 0.3337, 0.5008, 0.0548], ["Si", 0.5016, 0.8347, 0.0548], ["Si", 0.4998, 0.3337, 0.0553], ["Si", 0.6663, 0.6666, 0.0557], ["Si", 0.8331, 0.0, 0.0544], ["Si", 0.667, 0.1671, 0.0547], ["Si", 0.8327, 0.4996, 0.0553], ["Si", 0.0002, 0.8341, 0.055], ["Si", 0.9994, 0.333, 0.0547], ["C", 0.1667, 0.5, 0.069], ["C", 0.3333, 0.8333, 0.069], ["C", 0.1667, 1.0, 0.069], ["C", 0.3333, 0.3333, 0.069], ["C", 0.5, 0.6667, 0.069], ["C", 0.5, 0.1667, 0.069], ["C", 0.6667, 0.5, 0.069], ["C", 0.8333, 0.8333, 0.069], ["C", 0.6667, 1.0, 0.069], ["C", 0.8333, 0.3333, 0.069], ["C", 0.0, 0.6667, 0.069], ["C", 0.0, 0.1667, 0.069], ["Si", 0.1667, 0.5, 0.1106], ["Si", 0.3333, 0.8333, 0.1106], ["Si", 0.1667, 1.0, 0.1106], ["Si", 0.3333, 0.3333, 0.1106], ["Si", 0.5, 0.6667, 0.1106], ["Si", 0.5, 0.1667, 0.1106], ["Si", 0.6667, 0.5, 0.1106], ["Si", 0.8333, 0.8333, 0.1106], ["Si", 0.6667, 1.0, 0.1106], ["Si", 0.8333, 0.3333, 0.1106], ["Si", 0.0, 0.6667, 0.1106], ["Si", 0.0, 0.1667, 0.1106], ["C", 0.1667, 0.6667, 0.1244], ["C", 0.3333, 0.0, 0.1244], ["C", 0.1667, 0.1667, 0.1244], ["C", 0.3333, 0.5, 0.1244], ["C", 0.5, 0.8333, 0.1244], ["C", 0.5, 0.3333, 0.1244], ["C", 0.6667, 0.6667, 0.1244], ["C", 0.8333, 0.0, 0.1244], ["C", 0.6667, 0.1667, 0.1244], ["C", 0.8333, 0.5, 0.1244], ["C", 0.0, 0.8333, 0.1244], ["C", 0.0, 0.3333, 0.1244], ["Si", 0.1667, 0.6667, 0.1659], ["Si", 0.3333, 0.0, 0.1659], ["Si", 0.1667, 0.1667, 0.1659], ["Si", 0.3333, 0.5, 0.1659], ["Si", 0.5, 0.8333, 0.1659], ["Si", 0.5, 0.3333, 0.1659], ["Si", 0.6667, 0.6667, 0.1659], ["Si", 0.8333, 0.0, 0.1659], ["Si", 0.6667, 0.1667, 0.1659], ["Si", 0.8333, 0.5, 0.1659], ["Si", 0.0, 0.8333, 0.1659], ["Si", 0.0, 0.3333, 0.1659], ["C", 1.0, 0.5, 0.1796], ["C", 0.1667, 0.8333, 0.1796], ["C", 0.0, 0.0, 0.1796], ["C", 0.1667, 0.3333, 0.1796], ["C", 0.3333, 0.6667, 0.1796], ["C", 0.3333, 0.1667, 0.1796], ["C", 0.5, 0.5, 0.1796], ["C", 0.6667, 0.8333, 0.1796], ["C", 0.5, 1.0, 0.1796], ["C", 0.6667, 0.3333, 0.1796], ["C", 0.8333, 0.6667, 0.1796], ["C", 0.8333, 0.1667, 0.1796], ["Si", 1.0, 0.5, 0.2211], ["Si", 0.1667, 0.8333, 0.2211], ["Si", 0.0, 0.0, 0.2211], ["Si", 0.1667, 0.3333, 0.2211], ["Si", 0.3333, 0.6667, 0.2211], ["Si", 0.3333, 0.1667, 0.2211], ["Si", 0.5, 0.5, 0.2211], ["Si", 0.6667, 0.8333, 0.2211], ["Si", 0.5, 1.0, 0.2211], ["Si", 0.6667, 0.3333, 0.2211], ["Si", 0.8333, 0.6667, 0.2211], ["Si", 0.8333, 0.1667, 0.2211], ["C", 0.1667, 0.6667, 0.235], ["C", 0.3333, 0.0, 0.235], ["C", 0.1667, 0.1667, 0.235], ["C", 0.3333, 0.5, 0.235], ["C", 0.5, 0.8333, 0.235], ["C", 0.5, 0.3333, 0.235], ["C", 0.6667, 0.6667, 0.235], ["C", 0.8333, 0.0, 0.235], ["C", 0.6667, 0.1667, 0.235], ["C", 0.8333, 0.5, 0.235], ["C", 0.0, 0.8333, 0.235], ["C", 0.0, 0.3333, 0.235], ["H", 0.1667, 0.6667, 0.2585], ["H", 0.3333, 0.0, 0.2585], ["H", 0.1667, 0.1667, 0.2585], ["H", 0.3333, 0.5, 0.2585], ["H", 0.5, 0.8333, 0.2585], ["H", 0.5, 0.3333, 0.2585], ["H", 0.6667, 0.6667, 0.2585], ["H", 0.8333, 0.0, 0.2585], ["H", 0.6667, 0.1667, 0.2585], ["H", 0.8333, 0.5, 0.2585], ["H", 0.0, 0.8333, 0.2585], ["H", 0.0, 0.3333, 0.2585], ["O", 0.5254, 0.5229, 0.9642], ["O", 0.1486, 0.6899, 0.6825], ["O", 0.3382, 0.8504, 0.8233], ["O", 0.3326, 0.9887, 0.6834], ["Si", 0.6791, 0.5129, 0.7499], ["O", 0.6266, 0.1845, 0.6844], ["Be", 0.9676, 0.2807, 0.7756], ["O", 0.0299, 0.2477, 0.7446], ["O", 0.7119, 0.8465, 0.8718], ["O", 0.6746, 0.8042, 0.9634], ["Be", 0.7185, 0.6405, 0.8843], ["O", 0.1282, 0.9112, 0.8316], ["Si", 0.9817, 0.0237, 0.6741], ["O", 0.8236, 0.6709, 0.6388], ["Si", 0.9869, 0.634, 0.8841], ["O", 0.9913, 0.5121, 0.9646], ["O", 0.3392, 0.6389, 0.6372], ["O", 0.6839, 0.6431, 0.9156], ["Si", 0.0687, 0.6516, 0.9437], ["Be", 0.2651, 0.1675, 0.7089], ["O", 0.0802, 0.2686, 0.8083], ["O", 0.4825, 0.7496, 0.9115], ["O", 0.192, 0.3532, 0.637], ["O", 0.2453, 0.5266, 0.7377], ["O", 0.3075, 0.1598, 0.9665], ["O", 0.6008, 0.5933, 0.8565], ["Si", 0.1598, 0.9953, 0.8], ["O", 0.9709, 0.2631, 0.9116], ["Be", 0.622, 0.2788, 0.9349], ["O", 0.8698, 0.6713, 0.8669], ["Be", 0.144, 0.0204, 0.858], ["O", 0.9561, 0.4773, 0.8797], ["Be", 0.7621, 0.3544, 0.705], ["O", 0.1473, 0.7989, 0.9638], ["O", 0.9585, 0.6377, 0.8124], ["Si", 0.257, 0.3191, 0.8052], ["O", 0.7501, 0.9051, 0.7699], ["O", 0.9929, 0.0285, 0.6383], ["O", 0.1052, 0.3637, 0.8621], ["O", 0.7207, 0.0113, 0.915], ["O", 0.8631, 0.8577, 0.6817], ["Be", 0.4278, 0.0356, 0.9376], ["O", 0.8594, 0.4649, 0.6815], ["O", 0.6322, 0.5921, 0.6843], ["O", 0.1843, 0.6257, 0.9235], ["O", 0.0603, 0.0933, 0.853], ["O", 0.0059, 0.4557, 0.7771], ["Si", 0.0207, 0.5257, 0.6738], ["O", 0.7969, 0.7744, 0.8192], ["Be", 0.192, 0.8104, 0.8394], ["Be", 0.3929, 0.5128, 0.7501], ["Be", 0.5552, 0.443, 0.7042], ["O", 0.5232, 0.0225, 0.6366], ["O", 0.2839, 0.3702, 0.7711], ["Be", 0.1571, 0.963, 0.7491], ["O", 0.2713, 0.7188, 0.7711], ["O", 0.3453, 0.8922, 0.9191], ["Si", 0.7636, 0.1878, 0.8186], ["O", 0.2025, 0.1271, 0.7394], ["Be", 0.8483, 0.8445, 0.7835], ["O", 0.499, 0.6927, 0.7507], ["Be", 0.4722, 0.1465, 0.692], ["Be", 0.2302, 0.4989, 0.7055], ["Si", 0.6142, 0.8872, 0.894], ["Be", 0.4525, 0.4417, 0.8546], ["Si", 0.3516, 0.7433, 0.9308], ["O", 0.0274, 0.0308, 0.9634], ["O", 0.8034, 0.1631, 0.7847], ["Be", 0.6866, 0.0038, 0.7732], ["O", 0.5171, 0.9257, 0.8707], ["Si", 0.6742, 0.6586, 0.9501], ["O", 0.6528, 0.3418, 0.9648], ["Be", 0.2578, 0.8935, 0.8921], ["Si", 0.6644, 0.7535, 0.8412], ["Si", 0.3465, 0.1957, 0.8992], ["Si", 0.2443, 0.8356, 0.7028], ["Be", 0.0167, 0.3765, 0.8876], ["O", 0.6568, 0.3121, 0.6354], ["O", 0.0677, 0.4166, 0.6936], ["O", 0.7544, 0.6865, 0.7575], ["O", 0.6715, 0.7989, 0.6401], ["Si", 0.8166, 0.182, 0.9269], ["O", 0.3612, 0.7025, 0.9642], ["O", 0.2543, 0.1653, 0.8068], ["O", 0.1541, 0.7605, 0.8716], ["O", 0.513, 0.9346, 0.7683], ["Si", 0.4152, 0.7847, 0.7495], ["O", 0.3767, 0.8184, 0.717], ["Be", 0.2682, 0.072, 0.6651], ["O", 0.149, 0.0785, 0.6835], ["O", 0.2583, 0.9589, 0.7784], ["Si", 0.8837, 0.4837, 0.7959], ["O", 0.4582, 0.1779, 0.9208], ["O", 0.0306, 0.512, 0.6383], ["O", 0.7466, 0.4575, 0.7756], ["O", 0.9827, 0.6819, 0.9178], ["O", 0.8297, 0.1667, 0.9626], ["O", 0.8162, 0.6643, 0.9656], ["O", 0.6893, 0.4328, 0.7205], ["O", 0.3201, 0.1389, 0.6362], ["Si", 0.3382, 0.4938, 0.6509], ["Si", 0.9561, 0.2591, 0.7132], ["Be", 0.3364, 0.875, 0.7875], ["O", 0.3376, 0.4932, 0.6854], ["Si", 0.1748, 0.1749, 0.9517], ["O", 0.3706, 0.4339, 0.8266], ["O", 0.497, 0.0152, 0.964], ["O", 0.8219, 0.2704, 0.7229], ["O", 0.8093, 0.3551, 0.8202], ["O", 0.2121, 0.1898, 0.9173], ["Be", 0.17, 0.2388, 0.7518], ["Be", 0.1614, 0.5587, 0.7625], ["Be", 0.8851, 0.7002, 0.8323], ["O", 0.9403, 0.132, 0.6911], ["O", 0.4742, 0.4876, 0.6356], ["O", 0.5934, 0.0715, 0.8219], ["O", 0.5113, 0.4703, 0.7404], ["O", 0.7234, 0.2537, 0.9175], ["O", 0.4228, 0.2568, 0.6974], ["O", 0.1763, 0.3178, 0.9647], ["Be", 0.6628, 0.76, 0.755], ["O", 0.5587, 0.8, 0.8244], ["O", 0.4206, 0.3246, 0.8767], ["Si", 0.5031, 0.9104, 0.8358], ["O", 0.8038, 0.1742, 0.6384], ["Si", 0.6569, 0.1734, 0.6504], ["O", 0.2593, 0.034, 0.8813], ["Si", 0.0258, 0.2177, 0.8448], ["Si", 0.7367, 0.718, 0.6631], ["O", 0.8493, 0.1451, 0.8417], ["O", 0.0186, 0.9368, 0.7793], ["O", 0.1437, 0.8533, 0.7259]]}, "definitions": "The barrier for holes is the channel's valence edge less the insulator's, and that for electrons is the insulator's conduction edge less the channel's. By our own rule, the glass's valence edge passes over one filled level for every 20 anions, which in oxides usually puts it 0.2 to 0.7 eV under the highest, and with nitrogen can put it further. Its conduction edge passes over up to as many empty levels that are spread over fewer than ten atoms.", "run_times": ["r²SCAN and HSE06 on the channel's crystal (8 atoms): 8 s on 16 vCPUs (Intel Xeon).", "melt, quench and vibrations of the glass with PET-MAD, 6 runs (130 atoms): 3,384 to 3,526 s each on 4 vCPUs (AMD EPYC).", "r²SCAN relaxation of the glass in the DFT code, 6 runs (130 atoms): 120 to 765 s each on 16 vCPUs (AMD EPYC, Intel Xeon).", "levels of the glass in the DFT code, once with HSE06 and twice with dielectric-dependent PBE0, 6 runs (130 atoms): 273 to 659 s each on 16 vCPUs (AMD EPYC, Intel Xeon).", "melt and quench of the insulator on the channel with PET-MAD, 10 runs (300 atoms): 1,298 to 2,126 s each on 16 vCPUs (AMD EPYC).", "r²SCAN relaxation of the stack in the DFT code, 10 runs (396 atoms): 150 to 310 s each on 16 vCPUs (AMD EPYC, Intel Xeon)."]}